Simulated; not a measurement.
{"formula": "Zr6IrP2", "space_group": "P-62m", "property": "plasma frequency and Fermi velocity", "method": {"name": "r²SCAN", "program": "Our DFT code and BoltzTraP2 26.3.1", "known_error": "In our tests on 28 metals, its plasma frequencies missed the measured ones by 13% in the median and were mostly too high, most of all in the magnets Fe and FeSn, at 1.7 and 2.6 times the measured."}, "notes": ["BoltzTraP2 interpolated the bands from 260 irreducible k-points. The sums over the Fermi surface are at 300 K, without spin–orbit coupling. The plasma frequency is Drude's, unscreened. All electrons are taken to have one mean free path λ, which isn't calculated. Correlations that make electrons heavier are left out."], "values": {"plasma_frequency_eV": 3.13, "rms_fermi_velocity_1e5_m_per_s": 2.76, "resistivity_times_mean_free_path_1e-16_ohm_m2": 14.8, "lowest_plasma_frequency_eV": 2.5, "highest_plasma_frequency_eV": 4.12, "resistivity_times_mean_free_path_along_best_axis_1e-16_ohm_m2": 9.31, "resistivity_times_mean_free_path_along_worst_axis_1e-16_ohm_m2": 21.0}, "structure": {"cell": {"a": 7.428, "c": 3.629}, "sites": [["Zr", "3f", 0.4171, 0, 0], ["Zr", "3g", 0.7395, 0, 0.5], ["Ir", "1a", 0, 0, 0], ["P", "2d", "1/3", "2/3", 0.5]], "relaxed_in": "r²SCAN", "starting_structure": "a calculated one from the Open Quantum Materials Database"}, "ground_state": {"method": "r²SCAN", "program": "our DFT code", "energy_above_hull_meV_per_atom": 67, "magnetic_order": "none"}, "repeats": [{"of": "a sum over the Fermi surface", "report": ["Fermi surface at 300 K, on the structure that our DFT code relaxed, by BoltzTraP2 on VASP's bands in r²SCAN without spin–orbit coupling.", "The plasma frequency is 2.53 eV in the ab plane and 4.16 along c, with a root mean square of 3.16. The root-mean-square velocity is 2.79 × 10⁵ m/s. On its own k-mesh and at 300 K, this sum has 0.95 states per eV and atom at the Fermi level.", "With one mean free path for all electrons, the resistivity times that path is 20.9 × 10⁻¹⁶ Ω m² in the ab plane and 9.16 along c, with a harmonic mean of 14.6.", "Each run chooses its own uniform k-mesh, which here has 10,800 points, so part of any difference from another run may be the mesh's."], "run_times": {"this_calculation": ["BoltzTraP2, band interpolation and Boltzmann transport, 4 runs (9 atoms, 7 bands): from 4 s (56 irreducible k-points) to 6 s (684 irreducible k-points) on 4 vCPUs (AMD EPYC), summing to 19 s."]}}], "notes_on_the_results": {"notes": ["The plasma frequency is 2.50 eV in the ab plane and 4.12 along c, with a root mean square of 3.13. On their own k-mesh, these sums have 0.95 states per eV and atom at the Fermi level.", "The resistivity times λ is 21.0 × 10⁻¹⁶ Ω m² in the ab plane and 9.31 along c, with a harmonic mean of 14.8."]}, "run_times": {"this_property": ["Our DFT code, r²SCAN single point with band energies, 2 runs (9 atoms, 297 k-points): 19 s (bands at 56 k-points) and 29 s (bands at 120 k-points) on 4 vCPUs (AMD EPYC).", "Our DFT code, r²SCAN single point with band energies, 3 runs (9 atoms, 297 k-points): from 13 s (bands at 260 k-points) to 18 s (bands at 320 k-points) on 16 vCPUs (AMD EPYC), summing to 48 s.", "BoltzTraP2, band interpolation and Boltzmann transport, 3 runs (9 atoms, 7 bands): from 4 s (56 irreducible k-points) to 5 s (260 irreducible k-points) on 4 vCPUs (AMD EPYC), summing to 14 s.", "Together these used 17 vCPU-minutes."]}}